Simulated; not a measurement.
{"subject": "GaAs with C on 3.12% of the Ga sites (6.9×10²⁰ cm⁻³)", "series": ["Dopants on 3.12% of the Ga sites of GaAs (6.9×10²⁰ cm⁻³)", "C on Ga in GaAs"], "host": {"name": "GaAs", "space_group": "F-43m", "conventional_vectors_ang": {"a": [5.668, 0.0, 0.0], "b": [0.0, 5.668, 0.0], "c": [0.0, 0.0, 5.668]}, "about": "Its lattice was relaxed beforehand in our DFT code, with r²SCAN.", "conduction_edge_at": "Γ", "valence_edge_at": "Γ"}, "cell": {"about": "One neutral dopant in a periodic cell with the undoped lattice, so the dopants form an ordered array, all of them substitutional, with no pairs, clusters or compensating defects. It doesn't show whether so much can be dissolved, or how much of it would be active in a real sample. In particular, one neutral dopant can't form a negative DX centre by taking another's electron.", "formula": "Ga31As32C", "nearest_dopants_apart_ang": 11.3, "vectors_ang": [[11.336, 0.0, 0.0], [0.0, 11.336, 0.0], [0.0, 0.0, 11.336]]}, "structure": {"method": "r²SCAN in VASP 6.6.1 (our patched build), on a k-mesh of 3×3×3, through Γ, with our own optimiser. PBEsol first relaxed 6 starts with no symmetry in a cell of 64 atoms: the dopant on its site, with its neighbours moved out or in, with a bond broken in either of two ways, and shaken. r²SCAN then relaxed the lowest few there, each with the symmetry that it nearly had, and the best once more with no symmetry and a bond stretched. A form with less symmetry is taken only if it's lower by about 0.03 eV. In r²SCAN, a dopant whose valence differs from the replaced atom's began with a moment, and unless one is given lost it, or was lower without it. A hybrid's own relaxation, which wasn't run, might trap a carrier that this leaves free.", "site": "Ga site, beside 4 As", "point_group": "-43m", "keeps_the_site's_symmetry": true, "dopant's_move_ang": 0.0, "bonds_ang": ["As 2.158", "As 2.158", "As 2.158", "As 2.158"], "the_replaced_atom's_bonds_ang": ["As 2.454", "As 2.454", "As 2.454", "As 2.454"], "atoms_near_the_dopant_ang": ["C 0.000 0.000 0.000", "As -1.246 1.246 -1.246", "As -1.246 -1.246 1.246", "As 1.246 1.246 1.246", "As 1.246 -1.246 -1.246", "Ga -0.015 2.777 2.777", "Ga 0.015 2.777 -2.777", "Ga 0.015 -2.777 2.777", "Ga -0.015 -2.777 -2.777", "Ga 2.777 -0.015 2.777", "Ga 2.777 0.015 -2.777", "Ga 2.777 2.777 -0.015", "Ga 2.777 -2.777 0.015", "Ga -2.777 0.015 2.777", "Ga -2.777 -0.015 -2.777", "Ga -2.777 2.777 0.015", "Ga -2.777 -2.777 -0.015"]}, "lattice_strain": {"method": "r²SCAN in VASP 6.6.1 (our patched build): the doped cell's stress, less the undoped cell's and corrected for the plane waves' cutoff and the forces left on its atoms, over the host's stiffness. This is the strain that would free the cell, to first order, averaged over the dopant's orientations. It includes the free carriers' own effect. The bands below are at the undoped lattice, and the gap's further change is the undoped host's under this strain, in r²SCAN.", "known_error": "Against measured lattices, for 17 dopants in Si, Ge, diamond, GaAs, GaSb and two oxides, the median error in the strain over the dopants' density was 0.25 Å³, or 9%, with every sign right, which passed our check. In those oxides, Nb's in SrTiO₃ was 1% too large, and Sn's in In₂O₃ 37% too small. It has no layered host.", "mean_linear_strain_percent": -0.423, "linear_strain_over_the_dopants'_density_ang3": -6.16, "gap's_further_change_eV": 0.101}, "bands": {"method": "Each method is a self-consistent run in VASP 6.6.1 (our patched build) on the structure above, with a Gaussian smearing of 0.08 eV and no spin–orbit coupling. Our own script unfolds its orbitals by projecting them on the host's Bloch states. A doped cell's band edge is where most of the weight of the host's edge state has gone, so the dopant's own states may lie in the gap beyond it. Where the dopant splits degenerate states, an edge or valley is the mean of those that fold onto one k-point of the cell. Changes are from the same cell with no dopant, and an edge's own shift is against the mean potential at the cores of the host's atoms beyond the dopant's neighbours. A share on an atom is that of the weight within all the atoms' spheres. Carriers count as free where over half of their orbital (or 35%, if that gives a whole number of them) lies on the host's few states nearest the edge, or nearly all on its nearest dozen, and the edge itself holds some. Two filled orbitals that share one such state evenly count as one. The plane waves reach 430 eV, with the PAW files As_GW, C_GW and Ga_d_GW. Levels are from the doped cell's valence edge, and their ranges are over the k-points that were run. The dopant's own are the states with over a quarter of their weight on it, within the energies that were looked at. For these levels, an edge that isn't well defined is taken as the undoped cell's, aligned by the potential at the cores, or, in a cell with no free carriers or partly filled band, as its lowest empty level, if that is higher.", "known_error": "Which of a dopant's carriers are bound, and its own levels, weren't checked against measurements, and one dopant in a cell can't be a mixture of charge states. Mo on 6.25% of In₂O₃'s In sites has no free electrons here in HSE06, though measured Mo-doped films have 2 to 5×10²⁰ cm⁻³. In our tests on F in ZnO and Al in Si, a cutoff of 620 eV with finer grids moved the meta-GGAs' change of gap, Fermi level and mass by at most 1%. For Al in 54 atoms of Si, a finer k-mesh moved HSE06's by 3%, 1% and under 1%. The array's shape matters. For 147 dopants in two shapes of cell, scaled to one concentration, r²SCAN's change of gap differed by a median of 0.012 eV (28% of it), and for one in ten by over 0.04 eV, or more than its own size. ", "HSE06, a screened hybrid": {"k_mesh": "2×2×2, shifted off Γ", "spin": "It was run without spin.", "outcome": "The dopant mixes so strongly with the host's conduction band that its electrons are neither clearly free nor clearly bound, so they are given no number, Fermi level or mass.", "undoped_gap_eV": 1.304, "conduction_edge": {"note": "It isn't well defined, since the dopant spreads its weight over levels that lie well apart.", "split_between": [{"shift_eV": -0.789, "weight_percent": 34}, {"shift_eV": 0.173, "weight_percent": 57}]}, "valence_edge": {"shift_eV": -0.026, "weight_kept_percent": 97, "on_the_dopant_percent": 0.6}, "next_valleys": [{"band": "conduction", "at": "L", "from_the_edge_when_undoped_eV": 0.411, "change_eV": null}], "impurity_bands_in_the_gap": [{"range_at_its_few_k_points_eV": [0.54, 1.32], "on_the_dopant_percent": 15, "on_its_neighbours_percent": 26, "can_hold_electrons": 2}], "energies_looked_at_eV": [-1.2, 3.4], "notes": ["Its k-mesh is too coarse to give a wide band's mean level or filling, and may part one such band into several entries."]}, "r²SCAN, a meta-GGA": {"k_mesh": "6×6×6, shifted off Γ", "spin": "It was started with a moment, and lost it.", "outcome": "The dopant mixes so strongly with the host's conduction band that its electrons are neither clearly free nor clearly bound, so they are given no number, Fermi level or mass.", "conduction_edge": {"note": "It isn't well defined, since the dopant spreads its weight over levels that lie well apart.", "split_between": [{"shift_eV": -0.715, "weight_percent": 37}, {"shift_eV": 0.182, "weight_percent": 55}]}, "valence_edge": {"shift_eV": -0.026, "weight_kept_percent": 97, "on_the_dopant_percent": 0.5}, "next_valleys": [{"band": "conduction", "at": "L", "from_the_edge_when_undoped_eV": 0.409, "change_eV": null}]}, "TASK, a meta-GGA made for band gaps": {"k_mesh": "6×6×6, shifted off Γ", "spin": "It was started with a moment, and lost it.", "outcome": "It gives no free carriers to the host's bands. The Fermi level lies in a partly filled band of the dopant's own making.", "conduction_edge": {"note": "It isn't well defined, since the dopant spreads its weight over levels that lie well apart.", "split_between": [{"shift_eV": -0.952, "weight_percent": 29}, {"shift_eV": 0.143, "weight_percent": 62}]}, "valence_edge": {"shift_eV": -0.018, "weight_kept_percent": 97, "on_the_dopant_percent": 0.5}, "next_valleys": [{"band": "conduction", "at": "L", "from_the_edge_when_undoped_eV": 0.337, "change_eV": null}], "impurity_bands_in_the_gap": [{"mean_eV": 1.24, "range_eV": [0.62, 1.39], "filled_percent": 50, "on_the_dopant_percent": 19, "on_its_neighbours_percent": 33, "can_hold_electrons": 2}], "energies_looked_at_eV": [-1.2, 3.3]}, "LAK, a meta-GGA made for gaps and bonding": {"k_mesh": "6×6×6, shifted off Γ", "spin": "It was started with a moment, and lost it.", "outcome": "It gives no free carriers to the host's bands. The Fermi level lies in a partly filled band of the dopant's own making.", "conduction_edge": {"note": "It isn't well defined, since the dopant spreads its weight over levels that lie well apart.", "split_between": [{"shift_eV": -0.878, "weight_percent": 28}, {"shift_eV": 0.121, "weight_percent": 62}]}, "valence_edge": {"shift_eV": -0.023, "weight_kept_percent": 97, "on_the_dopant_percent": 0.5}, "next_valleys": [{"band": "conduction", "at": "L", "from_the_edge_when_undoped_eV": 0.269, "change_eV": null}], "impurity_bands_in_the_gap": [{"mean_eV": 1.17, "range_eV": [0.56, 1.32], "filled_percent": 50, "on_the_dopant_percent": 18, "on_its_neighbours_percent": 32, "can_hold_electrons": 2}], "energies_looked_at_eV": [-1.1, 3.0]}, "agreement": "The methods that give one agree on the number of free carriers."}, "run_times": ["PBEsol relaxation of a doped cell in VASP, 6 runs (64 atoms): 258 to 586 s each on 8 vCPUs (AMD EPYC, Intel Xeon).", "r²SCAN relaxation of a doped cell in VASP, 4 runs (64 atoms): 809 to 12,710 s each on 32 vCPUs (AMD EPYC, Intel Xeon).", "r²SCAN bands of the doped cell in VASP, 2 runs (64 atoms): 1,046 to 2,073 s each on 32 vCPUs (AMD EPYC).", "r²SCAN stress of the doped cell in VASP (64 atoms): 1,466 s on 32 vCPUs (Intel Xeon).", "r²SCAN stress of the undoped cell in VASP (64 atoms): 769 s on 32 vCPUs (AMD EPYC).", "r²SCAN bands of the undoped cell in VASP (64 atoms): 1,124 s on 32 vCPUs (AMD EPYC).", "TASK bands of the doped cell in VASP (64 atoms): 6,842 s on 32 vCPUs (AMD EPYC).", "TASK bands of the undoped cell in VASP (64 atoms): 997 s on 32 vCPUs (AMD EPYC).", "LAK bands of the doped cell in VASP (64 atoms): 2,123 s on 32 vCPUs (AMD EPYC).", "LAK bands of the undoped cell in VASP (64 atoms): 998 s on 32 vCPUs (AMD EPYC).", "HSE06 bands of the doped cell in VASP (64 atoms): 6,643 s on 32 vCPUs (AMD EPYC).", "HSE06 bands of the undoped cell in VASP (64 atoms): 5,250 s on 32 vCPUs (Intel Xeon)."]}